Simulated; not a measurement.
{"formula": "Ba3Al2N4", "space_group": "Pnna", "property": "lattice thermal conductivity", "of": {"temperature_K": 600}, "method": {"name": "the phonons' Boltzmann equation with three-phonon, four-phonon and isotope scattering, and wave-like tunnelling between branches, on forces from r²SCAN", "program": "The DFT code, phono3py 4.13 and FourPhonon 1.3, with our own scripts for the force constants", "known_error": "In our test of r²SCAN near 300 K on 7 crystals with such strongly damped phonons, it was typically a factor of 1.4 from the measured value, and mostly too low."}, "notes": ["The crystal is taken as perfectly ordered, and any mixing of its elements on one kind of site, as in a solid solution, would usually lower the conductivity, and greatly if their masses differ widely.", "The conductivity is a mean over directions, for the perfect lattice as it is at 0 K, whether or not that survives to this temperature.", "The force constants were fitted to the forces in 40 randomly displaced supercells, with Born charges found by perturbation theory with r²SCAN.", "The strongest bonds set the cubic forces' share, which says little of a loosely held atom.", "The carriers' medians are weighted by the heat that each mode carries, and that of the free path needn't be the product of the other two. These medians follow whichever modes still carry the heat, so more scattering can raise them.", "The carriers' speed along a direction is only its part that way, and the figures that name no direction are of the mean.", "Branches are counted from the lowest at each wavevector.", "The phonons' mesh has 175 wavevectors, and a listed mode's share of the heat is that of all its equivalent wavevectors together. The modes nearest Γ also stand for the longer waves that the mesh misses, so their shares, and those of the lowest frequencies, depend on the mesh.", "Tunnelling between branches is in the conductivity, and is left out of the shares of the heat and of the medians.", "The grains' walls are taken to scatter every phonon. The values by axis within one grain have the bulk crystal's tunnelling.", "An element's sites are numbered in the order in which the structure lists them.", "Wavevectors q are in the reciprocal axes of the conventional cell.", "The remaining notes are on the crystal's structure and ground state.", "The gap in r²SCAN is typically 20 to 30% too narrow, by our tests."], "caution": "Some of these results are doubtful; see the notes after them.", "values": {"conductivity_W_per_m_K": 1.9, "conductivity_by_axis_W_per_m_K": {"a": 1.0, "b": 3.6, "c": 1.0}, "isotopically_pure_conductivity_W_per_m_K": 1.9, "conductivity_in_100_nm_grains_W_per_m_K": 1.8, "conductivity_by_axis_within_one_100_nm_grain_W_per_m_K": {"a": 0.93, "b": 3.5, "c": 0.92}, "frequency_below_which_heat_is_carried_in_100_nm_grains_cm-1": {"50%": 254, "90%": 443}, "percent_of_heat_by_the_lowest_three_branches_in_100_nm_grains": 19, "lattice_thermal_diffusivity_mm2_per_s": 0.86, "isochoric_heat_capacity_MJ_per_m3_K": 2.19, "heat_carriers": {"median_free_path_nm": 2.7, "median_speed_km_per_s": 2.3, "median_lifetime_ps": 0.68, "percent_of_heat_capacity_that_carries_half_the_heat": 4.4}, "heat_carriers_along_the_best_direction": {"median_speed_km_per_s": 2.9, "median_lifetime_ps": 0.58, "percent_of_heat_capacity_that_carries_half_the_heat": 3.5}, "heat_carriers_along_the_worst_direction": {"median_speed_km_per_s": 1.6, "median_lifetime_ps": 3.2, "percent_of_heat_capacity_that_carries_half_the_heat": 0.32}, "frequency_below_which_heat_is_carried_cm-1": {"50%": 218, "90%": 443}, "percent_of_heat_by_frequency_cm-1": {"0 to 50": 29, "50 to 100": 12, "100 to 150": 5, "150 to 200": 2, "200 to 250": 3, "250 to 300": 11, "300 to 350": 11, "350 to 400": 3, "400 to 450": 14, "450 to 500": 3, "over 500": 5}, "percent_of_heat_by_branch": {"1": 10, "2": 9, "3": 4, "4": 1, "5": 6, "6": 1, "7 to 108": 69}, "modes_that_carry_the_most_heat": [{"branch": 3, "at": "q = (0, 0, 1/5)", "equivalent_wavevectors": 2, "frequency_cm-1": 32, "speed_km_per_s": 4.7, "lifetime_ps": 12, "percent_of_heat": 2.8}, {"branch": 5, "at": "q = (1/7, 0, 0)", "equivalent_wavevectors": 2, "frequency_cm-1": 38, "speed_km_per_s": 4.8, "lifetime_ps": 7.8, "percent_of_heat": 2.2}, {"branch": 1, "at": "q = (1/7, 1/5, 1/5)", "equivalent_wavevectors": 8, "frequency_cm-1": 28, "speed_km_per_s": 2.2, "lifetime_ps": 8.9, "percent_of_heat": 1.5}, {"branch": 2, "at": "q = (1/7, 0, 0)", "equivalent_wavevectors": 2, "frequency_cm-1": 18, "speed_km_per_s": 2.4, "lifetime_ps": 22, "percent_of_heat": 1.5}, {"branch": 2, "at": "q = (1/7, 0, 1/5)", "equivalent_wavevectors": 4, "frequency_cm-1": 25, "speed_km_per_s": 2.5, "lifetime_ps": 12, "percent_of_heat": 1.4}, {"branch": 2, "at": "q = (0, 1/5, 0)", "equivalent_wavevectors": 2, "frequency_cm-1": 15, "speed_km_per_s": 2.2, "lifetime_ps": 27, "percent_of_heat": 1.3}, {"branch": 1, "at": "q = (1/7, 1/5, 0)", "equivalent_wavevectors": 4, "frequency_cm-1": 23, "speed_km_per_s": 2.2, "lifetime_ps": 13, "percent_of_heat": 1.3}, {"branch": 5, "at": "q = (0, 1/5, 1/5)", "equivalent_wavevectors": 4, "frequency_cm-1": 43, "speed_km_per_s": 3.8, "lifetime_ps": 4.0, "percent_of_heat": 1.1}], "heat_capacity_weighted_anharmonic_linewidth_percent_of_frequency": 4.2, "cubic_forces_at_classical_thermal_displacements_percent_of_harmonic": 21, "four_phonon_percent_of_heat_carrying_phonons_scattering": 12, "tunnelling_percent_of_conductivity": 33}, "structure": {"cell": {"a": 6.208, "b": 10.192, "c": 10.07}, "sites": [["Ba", "4c", 0.25, 0, 0.0925], ["Ba", "8e", 0.1174, 0.156, 0.4144], ["Al", "4c", 0.25, 0, 0.7682], ["Al", "4d", 0.6736, 0.25, 0.25], ["N", "8e", 0.0354, 0.0991, 0.6721], ["N", "8e", 0.1436, 0.6452, 0.633]], "relaxed_in": "r²SCAN", "starting_structure": "a calculated one from the Materials Project"}, "ground_state": {"method": "r²SCAN", "program": "dft", "energy_above_hull_meV_per_atom": 0, "magnetic_order": "none"}, "notes_on_the_results": {"notes": ["The conductivity would be 11% higher without four-phonon scattering, and unchanged in the relaxation-time approximation.", "Our own correction for the longest sound waves, which phono3py's mesh samples poorly, gives 6% of the conductivity.", "Tunnelling isn't calculated again for the mean values without four-phonon scattering, with one isotope of each element and in grains, but is held at 0.61 W/(m K).", "By the fitted force constants, the lowest optical mode at Γ is 28 cm⁻¹, with 77% of its kinetic energy on Ba (48% on Ba1 and 28% on Ba2) and 14% on N (13% on N1); and the lowest mode of the waves that double the cell, at q = (0, 0, 1/2), is 28 cm⁻¹, with 92% of its kinetic energy on Ba (51% on Ba1 and 41% on Ba2). Under 40 cm⁻¹ the fit can be off by tens of cm⁻¹, and can hide a weak instability.", "At 600 K its phonons are strongly damped. Heat then also shifts their frequencies, which is left out, and can change the value by a third or more.", "A separate calculation of its harmonic spectrum, by frozen waves, found no imaginary mode at its own wavevectors."]}, "run_times": {"this_property": ["Drawing of randomly displaced supercells: 2 s on 4 vCPUs (AMD EPYC).", "r²SCAN single point, 40 runs: from 10 s (108 atoms, 2 k-points) to 63 s (180 atoms, 4 k-points) on 16 vCPUs, summing to 16 min.", "r²SCAN single point, 4 runs (108 atoms, 1 k-point): 29 to 31 s each on 4 vCPUs (AMD EPYC), summing to 2.0 min.", "r²SCAN DFPT permittivity and Born charges with their ground state (36 atoms, 24 k-points, further k-points of its own for the field's response): 45 s on 16 vCPUs (AMD EPYC).", "phono3py and FourPhonon, phonon Boltzmann transport with three-phonon scattering and randomly sampled four-phonon processes, after a fit of force constants to given forces (36 atoms, 175 three-phonon q-points): 5.7 min on 16 vCPUs (Intel Xeon).", "Together these used 6.2 vCPU-hours."]}}